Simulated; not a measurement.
{"formula": "Sr2Pd3Cu", "space_group": "P6_3/mmc", "property": "Bader charges", "method": {"name": "r²SCAN, with Bader's analysis of the density", "program": "our DFT code", "known_error": "In our tests on over 100 crystals, our DFT code's and VASP's mean charges of an element differed by 0.01 e in the median, and by about 0.3 e at most, in perchlorates, where our DFT code's match a calculation with all the electrons."}, "notes": ["A Bader charge is not an oxidation state: in a salt it's usually smaller, and in an alloy it also counts how the atoms share the space.", "Our own script averages the atoms' charges, and gives any maximum of the density on a bond between two like atoms of a non-metal or metalloid to those atoms.", "Electrons between the atoms, as in an electride, count as an atom's unless the density has a maximum there."], "values": {"mean_charges_e": {"Sr": 1.3, "Pd": -0.79, "Cu": -0.22}, "mean_basin_volumes_Å3": {"Sr": 17.9, "Pd": 22.4, "Cu": 16.8}}, "structure": {"cell": {"a": 5.625, "c": 8.732}, "sites": [["Sr", "4f", "1/3", "2/3", 0.0632], ["Pd", "6h", 0.836, 0.672, 0.25], ["Cu", "2a", 0, 0, 0]], "relaxed_in": "r²SCAN", "starting_structure": "a calculated one from the Alexandria database"}, "ground_state": {"method": "r²SCAN", "program": "our DFT code", "energy_above_hull_meV_per_atom": 24, "magnetic_order": "none"}, "notes_on_the_results": {"notes": ["The remaining notes are on the crystal's structure and ground state.", "Another structure of this formula, one built by analogy with a form of Ca₂Pd₃Cu, in space group R-3m, lies 24 meV per atom below the crystal."]}, "run_times": {"this_property": ["Our DFT code, r²SCAN single point with Bader charges (12 atoms, 486 k-points): 23 s on 4 vCPUs (Intel Xeon)."]}}